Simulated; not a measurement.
{"formula": "BaCaI4", "space_group": "P2/m", "property": "spin–orbit splittings at the band edges", "method": {"name": "r²SCAN with spin–orbit coupling", "program": "dft", "known_error": "In our tests on 11 semiconductors with no atom heavier than tellurium, r²SCAN's split-off energies were typically 5% under the measured ones (in Carrier and Wei, arXiv:cond-mat/0403409), while its gaps are usually too narrow, and its spin splittings have had only one test against measurement (Sakano et al., arXiv:1205.3005)."}, "notes": ["The bands, and so the gap, were made self-consistent with spin–orbit coupling, with no atom moved.", "The crystal has an inversion, which with time reversal keeps every level twofold, so no band's spins are split.", "Coordinates of k are in the reciprocal axes of the conventional cell.", "The remaining notes are on the crystal's structure and ground state.", "The gap of a halide in r²SCAN+rVV10 is typically 25 to 35% too narrow, by our tests.", "With spin–orbit coupling a gap in r²SCAN+rVV10 is usually too narrow, so it needn't be nearer the real one than the gap without."], "caution": "Some of these results are doubtful; see the notes after them.", "structure": {"cell": {"a": 6.923, "b": 4.719, "c": 8.372, "beta": 91.04}, "sites": [["Ba", "1a", 0, 0, 0], ["Ca", "1f", 0, 0.5, 0.5], ["I", "2m", 0.2491, 0, 0.3573], ["I", "2n", 0.2681, 0.5, 0.8079]], "relaxed_in": "r²SCAN+rVV10", "starting_structure": "a calculated one from the Alexandria database"}, "values": {"r²SCAN_gap_without_the_coupling_eV": 3.66, "r²SCAN_gap_with_the_coupling_eV": 3.43, "valence_top_at": "Γ", "conduction_bottom_at": "zone-boundary point k = (0, 0.5, 0.5)", "valence_spin_splitting_meV": 0, "valence_spin_splitting_coefficient_α_eV_Å": 0, "conduction_spin_splitting_meV": 0, "conduction_spin_splitting_coefficient_α_eV_Å": 0}, "ground_state": {"method": "r²SCAN+rVV10", "program": "dft", "energy_above_hull_meV_per_atom": 70, "magnetic_order": "none"}, "notes_on_the_results": {"notes": ["Without the coupling, the valence edge at Γ has three levels within 377 meV. With it, the second pair of levels there lies 275 meV lower than the first, and the third 917 meV lower. The closest fit to one threefold level has a split-off energy of 728 meV. That doesn't count as a value, since levels so far apart may be unrelated, and fit by chance.", "Without the coupling, the conduction edge isn't a threefold level that lies clear of the other bands, so it gets no split-off energy.", "The remaining notes are on the crystal's structure and ground state.", "Another structure of this formula, one from the Materials Project in space group P2/c, lies 28 meV per atom below the crystal."]}, "run_times": {"this_property": ["r²SCAN single point, 2 runs (6 atoms): 8 s (48 k-points) and 15 s (144 k-points) on 4 vCPUs (Intel Xeon).", "r²SCAN single point with band energies, 2 runs (6 atoms, 48 k-points): 9 s (bands at 21 k-points) and 18 s (bands at 96 k-points) on 4 vCPUs (Intel Xeon).", "r²SCAN+SOC single point with band energies (6 atoms, 48 k-points, with a search for the band edges over many further k-points): 11 s on 16 vCPUs (Intel Xeon).", "Together these used 6.3 vCPU-minutes."]}}